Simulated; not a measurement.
{"formula": "NbMn4P2", "space_group": "P4_2/mnm", "property": "magnetic ground state among collinear orders", "method": {"name": "r²SCAN", "program": "dft", "known_error": "On metals of V to Ni other than oxides and halides in our tests, it told rightly whether a magnet has a net moment or is an antiferromagnet in 82 of 96, made strong magnets' net moments 14% too large on average, and gave moments to 13 of 22 that have no magnetic order. Its competing phases and elements may have used any of our builds. Put on one zero, their energies agreed within 0.13 meV per atom in nine of ten, but about one magnetic run in fifty ended in another state."}, "notes": ["The moments are spins alone, and a site's is that within a sphere whose radius is about 0.4 of its atom's shortest bond.", "Plain r²SCAN's moments in the antiferromagnetic metals that we tested were about right where the measured ones are large, but 1 to 2 μB too high where those are about 2 μB or less. Plain r²SCAN also gives moments, small or large, to many metals that have no magnetic order."], "caution": "Some of these results are doubtful; see the notes after them.", "values": {"magnetic_order": "antiferromagnetic", "kind_of_order_is_decided_in_this_method": true, "net_moment_μB_per_formula_unit": 0.0, "site_moments_μB": {"Mn": [2.11, -2.11]}, "list_of_orders": [{"order": "the ground state's order (spins opposed in none of the bridged Mn–Mn pairs at 2.44 Å, none of the other Mn–Mn pairs at 2.45 Å and all of the Mn–Mn pairs at 2.55 Å)", "energy_meV_per_magnetic_atom": -204}, {"order": "spins opposed in none of the bridged Mn–Mn pairs at 2.44 Å, all of the other Mn–Mn pairs at 2.45 Å and half of the Mn–Mn pairs at 2.55 Å", "energy_meV_per_magnetic_atom": -138}, {"order": "spins opposed in all of the bridged Mn–Mn pairs at 2.44 Å, none of the other Mn–Mn pairs at 2.45 Å and all of the Mn–Mn pairs at 2.55 Å", "energy_meV_per_magnetic_atom": -133}, {"order": "parallel spins (1.7 μB on Mn)", "energy_meV_per_magnetic_atom": 0}]}, "structure": {"cell": {"a": 6.813, "c": 3.746}, "sites": [["Nb", "2a", 0, 0, 0], ["Mn", "8i", 0.1546, 0.5919, 0], ["P", "4f", 0.2872, 0.2872, 0]], "relaxed_in": "r²SCAN", "starting_structure": "a calculated one, made by putting other elements into a structure from the Materials Project or the Crystallography Open Database and relaxing it with the learned potential PET-OMat"}, "ground_state": {"method": "r²SCAN", "program": "dft", "energy_above_hull_meV_per_atom": 127}, "notes_on_the_results": {"notes": ["By their coarse meshes of k-points, the list's energies can be several meV off.", "Spins are parallel out to 2.45 Å, and opposed in all of the Mn–Mn pairs at 2.55 Å. The spins form alternating (001) layers, 1.9 Å apart.", "This is the lowest state found from 45 collinear starts. The list's distances and energies, per Mn, are from rougher runs with fewer k-points, on one structure close to the final one. With the two compared states relaxed and with the full k-points, this state lies 71 meV per Mn below parallel spins. The list leaves out further states, from −86 up."]}}